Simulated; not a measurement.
{"formula": "CuIrS2", "space_group": "P1", "property": "orbital make-up of the electronic states", "method": {"name": "r²SCAN, with Löwdin's projections of the states", "program": "our DFT code", "known_error": "In our tests on 61 crystals, our DFT code and VASP agreed within 0.05 eV on a centre and 1 point on a share nine times in ten, but another choice of orbitals often changes a share by 10 to 60% of itself, and typically moves a centre by 0.1 eV, or by 0.3 for an early metal's d and 0.7 for a metal's p."}, "notes": ["Our DFT code projects the states on free atoms' orbitals, made orthogonal by Löwdin's method, and our own script averages over energy, so counts and shares are approximate.", "A shell's centre is the mean energy of the middle 80% of its filled states, over all its element's atoms, and its marks are the means around their 10% and 90% points. Its count includes its share of the bonds, so a formally empty shell has one too.", "Energies are from the valence-band top, and states are counted down to −12 eV, or −17 for S 3p. A shell may have gaps between its marks, so its centre is a mean and needn't be a level. Weight in a distant band can pull a mark far out, and the centre too.", "The shares of the highest filled and the lowest empty state are means over any states that are degenerate with them. Those within 0.3 eV can differ, since a flatter band nearby can outweigh that state.", "The rest of the states lies in shells that aren't named, such as most elements' outer s, or in no orbital, as between the atoms. Most metals' empty p shells aren't projected on, so their neighbours' counts and shares take in part of that weight.", "These states are calculated without spin–orbit coupling, which would split Ir 5d.", "The remaining notes are on the crystal's structure and ground state.", "r²SCAN puts Cu's and Ag's filled d levels too high, so such a compound's gap is typically 0.6 to 1.1 eV too narrow, and can close."], "values": {"filled_shells": {"Cu 3d": {"electrons_per_atom": 9.7, "centre_eV": -2.5, "lower_mark_eV": -4.1, "upper_mark_eV": -1.4}, "Ir 5d": {"electrons_per_atom": 7.6, "centre_eV": -3.23, "lower_mark_eV": -6.5, "upper_mark_eV": -1.1}, "S 3p": {"electrons_per_atom": 4.5, "centre_eV": -4.95, "lower_mark_eV": -7.3, "upper_mark_eV": -1.2}}, "shares_within_0.3_eV_of_the_valence_band_top_percent": {"Ir 5d": 38, "S 3p": 35, "Cu 3d": 22, "the rest": 5}, "shares_within_0.3_eV_of_the_conduction_band_bottom_percent": {"Ir 5d": 41, "S 3p": 28, "Cu 3d": 3, "the rest": 28}, "shares_of_the_highest_filled_state_percent": {"Ir 5d": 40, "S 3p": 35, "Cu 3d": 21, "the rest": 5}, "shares_of_the_lowest_empty_state_percent": {"Ir 5d": 44, "S 3p": 28, "Cu 3d": 2, "the rest": 26}}, "structure": {"cell": {"a": 3.582, "b": 6.252, "c": 6.351, "alpha": 78.03, "beta": 74.27, "gamma": 89.84}, "sites": [["Cu", "1a", 0, 0, 0], ["Cu", "1a", 0.429, 0.3734, 0.9923], ["Ir", "1a", 0.2049, 0.3995, 0.4388], ["Ir", "1a", 0.6983, 0.8948, 0.4549], ["S", "1a", 0.1105, 0.0285, 0.6414], ["S", "1a", 0.3069, 0.7762, 0.2411], ["S", "1a", 0.6106, 0.5185, 0.6344], ["S", "1a", 0.8103, 0.2604, 0.2337]], "relaxed_in": "r²SCAN", "starting_structure": "a calculated one from the Alexandria database"}, "ground_state": {"method": "r²SCAN", "program": "our DFT code", "energy_above_hull_meV_per_atom": 88, "magnetic_order": "none"}, "run_times": {"this_property": ["Our DFT code, r²SCAN single point with density of states (8 atoms, 225 k-points, 1,440-point k-mesh for the density of states): 83 s on 16 vCPUs (Intel Xeon)."]}}